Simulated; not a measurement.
{"formula": "Sc7Cl12", "space_group": "R3", "property": "magnetic ground state among collinear orders", "method": {"name": "r²SCAN", "program": "dft", "known_error": "On insulators without a U in our tests, it told rightly whether a magnet has a net moment or is an antiferromagnet in 124 of 135, missed measured ordered moments by 0.4 μB on average, and gave an order to 9 of 22 that really have none. Its competing phases and elements may have used one too. Put on one zero, their energies agreed within 0.13 meV per atom in nine of ten, but about one magnetic run in fifty ended in another state."}, "notes": ["The moments are spins alone, and a site's is that within a sphere whose radius is about 0.4 of its atom's shortest bond.", "A label such as Sc1 counts that element's sites, in the structure's order."], "caution": "Some of these results are doubtful; see the notes after them.", "values": {"magnetic_order": "antiferromagnetic", "kind_of_order_is_decided_in_this_method": true, "net_moment_μB_per_formula_unit": 0.0, "site_moments_μB": {"Sc1": [0.36, -0.36], "Sc3": [0.52, -0.52], "Sc2": [0.45, -0.45]}, "list_of_orders": [{"order": "the ground state's order (spins opposed in none of the Sc–Sc pairs at 3.23 Å, half at 3.67 Å, all at 4.04 Å, all at 5.37 Å, 3/4 at 6.36 Å and half at 6.39 Å)", "energy_meV_per_magnetic_atom": -10.7}, {"order": "spins opposed in none of the Sc–Sc pairs at 3.23 Å, all at 3.67 Å, 2/3 at 4.04 Å, 2/3 at 5.37 Å, half at 6.36 Å and 1/3 at 6.39 Å", "energy_meV_per_magnetic_atom": -5.5}, {"order": "spins opposed in none of the Sc–Sc pairs at 3.23 Å, none at 3.67 Å, 2/3 at 4.04 Å, 2/3 at 5.37 Å, 2/3 at 6.36 Å and 2/3 at 6.39 Å", "energy_meV_per_magnetic_atom": -3.6}, {"order": "spins opposed in none of the Sc–Sc pairs at 3.23 Å, all at 3.67 Å, none at 4.04 Å, none at 5.37 Å, half at 6.36 Å and all at 6.39 Å", "energy_meV_per_magnetic_atom": 0}]}, "structure": {"cell": {"a": 13.04, "c": 8.891}, "sites": [["Sc", "3a", 0, 0, 0], ["Sc", "9b", 0.0429, 0.8837, 0.3288], ["Sc", "9b", 0.1636, 0.0444, 0.6254], ["Cl", "9b", 0.0234, 0.439, 0.139], ["Cl", "9b", 0.0482, 0.875, 0.8163], ["Cl", "9b", 0.1032, 0.7466, 0.1521], ["Cl", "9b", 0.1861, 0.0519, 0.1449]], "relaxed_in": "r²SCAN", "starting_structure": "a calculated one from the Materials Project"}, "ground_state": {"method": "r²SCAN", "program": "dft", "energy_above_hull_meV_per_atom": 22}, "notes_on_the_results": {"notes": ["By their coarse meshes of k-points, the list's energies can be several meV off.", "The crystal's relaxation began in space group R-3 with 19 atoms in the primitive cell, and didn't keep that symmetry.", "Spins are parallel out to 3.31 Å, and opposed in all of the Sc1–Sc2 pairs at 3.47 Å and in none of the Sc1–Sc3 pairs at 3.84 Å. The pairs that Cl bridges at over 140° are Sc–Cl–Sc at 5.32 Å (176°) and 5.39 Å (176°), all opposed.", "This is the lowest state found from 20 collinear starts. The list's distances and energies, per Sc, are from rougher runs with fewer k-points, on the structure relaxed from parallel spins. With the two compared states relaxed and with the full k-points, this state lies 14.1 meV per Sc below the state that parallel spins led to. Some spins of a parallel start turned over by themselves, so there is no relaxed parallel state to compare with. One of the rougher runs did end with its spins parallel, at +3.2 on the list's scale. The list leaves out further states, from +3.2 up.", "Without a U, the gap in r²SCAN of a compound with moments on an open d shell can be several times too narrow."]}}